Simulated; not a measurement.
{"formula": "BaPdTe", "space_group": "I4_1md", "property": "Pockels effect", "method": {"name": "r²SCAN perturbation theory for χ⁽²⁾, the Raman tensors and the Born charges, and r²SCAN+rVV10 finite displacements for the vibrations at Γ, in a clamped cell at 0 K and at low optical frequency", "program": "The DFT code, with our own scripts for combining those by Veithen, Gonze and Ghosez's formula", "known_error": "The error of these figures isn't known, since our tests against measurement counted no such run."}, "notes": ["The values leave out spin–orbit coupling.", "The remaining notes are on the crystal's structure and ground state.", "Without spin–orbit coupling, a narrow gap in r²SCAN+rVV10 of a compound of Sb, Te, Hg or Tl can be too wide as well as too narrow."], "caution": "Some of these results are doubtful; see the notes after them.", "values": {"largest_r_pm_per_V": null, "largest_n3r_pm_per_V": null, "largest_n3r_over_the_permittivity_along_the_field_pm_per_V": null}, "structure": {"cell": {"a": 4.625, "c": 16.292}, "sites": [["Ba", "4a", 0, 0, 0], ["Pd", "4a", 0, 0, 0.4178], ["Te", "4a", 0, 0, 0.584]], "relaxed_in": "r²SCAN+rVV10", "starting_structure": "a calculated one from the Alexandria database"}, "ground_state": {"method": "r²SCAN+rVV10", "program": "dft", "energy_above_hull_meV_per_atom": 60, "magnetic_order": "none"}, "notes_on_the_results": {"notes": ["This run failed a check, so its figures are only in these notes, as calculated, and aren't given as values. In r²SCAN+rVV10 the least direct gap is only 0.60 eV, under our limit of 0.7 eV, below which a response of third order depends strongly on the gap, and may not be converged.", "The electrons' response keeps r²SCAN's own gap, which is about 0.6 eV on its k-mesh, though a mesh can miss the band edges. The cell is clamped, as above its acoustic resonances, so the part that a piezoelectric strain adds is left out.", "r in pm/V, with its electrons' and its ions' parts in brackets, and x, y and z along a, b and c: r₃₃ = −7.62 (−7.74, +0.12), r₁₃ = −4.32 (−4.28, −0.04), r₅₁ = −3.01 (−3.44, +0.43), and symmetry gives the rest.", "The largest coefficient for any polarisation of the light and direction of the field is 7.62 pm/V, for light polarised along c and a field along c. The clamped permittivity along that field is 17.1.", "Of that coefficient, taken as positive, the electrons give +7.74 pm/V and the ions −0.12. The ions' largest parts come from the vibrations at 152 cm⁻¹ (−0.44 pm/V, with its kinetic energy 56% on Te and 42% on Pd) and 86 cm⁻¹ (+0.32 pm/V, with 61% on Ba, 29% on Pd and 10% on Te).", "The electrons' refractive index n at low frequency is 3.143 for light polarised across c and 3.507 along it. A field E changes the refractive index n by −n³rE/2.", "The product n³r reaches 329 pm/V, for about the same light and field as r.", "The ratio of n³r to the clamped permittivity along the field reaches 19.3 pm/V, for about the same light and field as r.", "The remaining notes are on the crystal's structure and ground state.", "Another structure of this formula, one from Alexandria in space group P6_3/mmc, lies 11 meV per atom below the crystal."]}, "run_times": {"this_property": ["r²SCAN DFPT Raman tensors and χ⁽²⁾ with their ground state (6 atoms, 5×5×5 k-mesh, 9×9×9 k-mesh for the density and further k-points of its own for the field's response): 14 min on 16 vCPUs (Intel Xeon).", "r²SCAN+rVV10 finite-difference Γ-point phonons with their ground state (6 atoms, 243 k-points): 31 s on 16 vCPUs (AMD EPYC).", "r²SCAN DFPT permittivity and Born charges with their ground state (6 atoms, 243 k-points, further k-points of its own for the field's response): 34 s on 16 vCPUs (AMD EPYC).", "Together these used 4.0 vCPU-hours."]}}